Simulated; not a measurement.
{"formula": "MgO2", "space_group": "Pa-3", "property": "point defect", "of": {"defect": "F on O's site"}, "method": {"name": "HSE06 supercell at one k-point, with the atoms held where r²SCAN left them after a search in PBEsol, and corrected for its size", "program": "VASP 6.6.1, with our DFT code for the band gap and the permittivities, and pydefect 0.10.1 for the correction", "known_error": "Twenty donors' levels were 0.13 eV from measured ones on average, but the eight deeper than 0.1 eV were 0.3 off and the worst 1.2."}, "notes": ["Charges from +1 to −1 were calculated, in a supercell of 96 atoms whose images lie 9.7 Å apart. There, at one mean-value k-point, away from Γ, VASP relaxed eight defect structures with PBEsol, and then, with r²SCAN, the best at each charge that the defect held. A relaxation stops, often at its first step in the second functional, once it is predicted to gain under 4 meV more in the first or 8 meV in the second, and that gain is counted. One that runs out of steps may have up to 50 meV left. The size correction (after Kumagai and Oba) uses a static permittivity of 6.3.", "Only the nearest neighbours are listed, so longer bonds may be left out.", "The remaining notes are on the crystal's structure and ground state.", "The gap in r²SCAN is typically 20 to 30% too narrow, by our tests."], "caution": "Some of these results are doubtful; see the notes after them.", "structure": {"cell": {"a": 4.834}, "sites": [["Mg", "4a", 0, 0, 0], ["O", "8c", 0.4112, 0.4112, 0.4112]], "relaxed_in": "r²SCAN", "starting_structure": "a calculated one from the Materials Project"}, "values": {"host_band_gap_eV": 6.36, "stable_charges": [0, -1], "further_charges_may_be_stable": true, "transition_levels": [{"charges": "0/-1", "above_valence_band_eV": 2.64, "below_conduction_band_eV": 3.71}]}, "ground_state": {"method": "r²SCAN", "program": "our DFT code", "energy_above_hull_meV_per_atom": 121, "magnetic_order": "none"}, "notes_on_the_results": {"notes": ["VASP then ran HSE06 on two of the defect's structures and on the perfect cell, with the atoms held. Those are the states that were stable in r²SCAN or might become so, and the hybrid hasn't tested any other charge. The valence-band top is the perfect cell's highest level, moved by r²SCAN's step from its k-point to the true top, and the gap of 6.4 eV is HSE06's by our DFT code.", "As the Fermi level rises through the gap, the defect's charge goes from 0 to −1. (0/−1) lies 2.64 eV above the valence-band top and 3.71 eV below the conduction-band bottom. No positive state was found to be stable in the gap.", "Counting from the valence-band top, the study from r²SCAN's energies, in the same gap, has (0/−1) at 2.65 eV.", "At a charge of 0, with one unpaired electron and 83% of the atoms' spin on one O, it has 3 Mg at 2.01 Å and 1 O at 2.19 Å, where O had 1 O at 1.49 Å and 3 Mg at 2.08 Å, and lies 0.3 Å off the site. At a charge of −1, it has 3 Mg at 1.95 Å, where O had 1 O at 1.49 Å and 3 Mg at 2.08 Å (of which 1 O is now 2.41 Å away), and lies 0.6 Å off the site.", "At a charge of −1, HSE06 leaves a force of 0.8 eV/Å, net of any in the perfect cell, on an atom, so that state might gain up to some tenths of an eV by relaxing.", "The study in r²SCAN has this doubt. The charge +1 would be stable if its energy weren't taken to move with the valence-band top from r²SCAN to HSE06. In our runs HSE06 gave about two thirds of such defects a positive charge, so any level near that band may be wrong, and +1 may be stable.", "HSE06 often makes so wide a gap too narrow, by a few tenths of an eV or, in the widest, by over 2 eV, so levels may lie further from one edge or both than is given, and one just inside the true gap may be missed."]}, "run_times": {"this_property": ["Our DFT code, r²SCAN single point (12 atoms, 5×5×5 k-mesh): 5 s on 4 vCPUs (AMD EPYC).", "Our DFT code, HSE06 single point with band energies (12 atoms, 54 k-points, bands at 2 k-points): 20 s on 16 vCPUs (AMD EPYC).", "Our DFT code, r²SCAN single point with band energies (12 atoms, 250 k-points, bands at 4 k-points): 7 s on 4 vCPUs (AMD EPYC).", "Our DFT code, r²SCAN DFPT Γ-point phonons, permittivity and Born charges with their ground state (12 atoms, 5×5×5 k-mesh, further k-points of its own for the field's response): 13 s on 16 vCPUs (AMD EPYC).", "pydefect, finite-size charge corrections, 8 runs: 1 to 3 s each on 4 vCPUs (AMD EPYC), summing to 16 s.", "Its runs, timed or not, include those on the perfect crystal, and the semilocal search for the defect's structures."]}}